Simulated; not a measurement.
{"formula": "C14H8AuFeN7", "space_group": "C2/m", "property": "refractive index and optical absorption", "method": {"name": "r²SCAN+rVV10 by independent particles, moved to HSE06's gap, without excitons, local fields, phonons or spin–orbit coupling", "program": "dft"}, "notes": ["Local fields would lower the index and the absorption most for light polarised perpendicular to its chains. If p, d or f levels of Au form a band edge, spin–orbit coupling mixes them, which can brighten a weak or forbidden transition, though not one that parity forbids, and can shrink the spread between polarisations.", "The onsets share the error of HSE06's gap. In our tests on eight compounds of Cr, Fe, Co or Ni without moments, HSE06's gap was always wider than the measured one, by 0.5 to 2.3 eV, about as much as it lay above plain r²SCAN's.", "Coordinates of k are in the reciprocal axes of the conventional cell.", "The remaining notes are on the crystal's structure and ground state.", "The gap in r²SCAN+rVV10 is typically 20 to 30% too narrow, by our tests."], "caution": "Some of these results are doubtful; see the notes after them.", "structure": {"cell": {"a": 11.238, "b": 15.065, "c": 9.977, "beta": 124.3}, "sites": [["Fe", "4i", 0.2115, 0, 0.141], ["Au", "4i", 0.1813, 0, 0.6216], ["C", "4i", 0.188, 0, 0.4293], ["C", "4i", 0.1972, 0, 0.828], ["C", "8j", 0.0158, 0.3818, 0.6832], ["C", "8j", 0.0203, 0.223, 0.6859], ["C", "8j", 0.0576, 0.3017, 0.3631], ["C", "8j", 0.1116, 0.1762, 0.0759], ["C", "8j", 0.1692, 0.228, 0.7801], ["C", "8j", 0.235, 0.3108, 0.8228], ["N", "4g", 0, 0.2327, 0], ["N", "4i", 0.2046, 0, 0.3244], ["N", "4i", 0.2127, 0, 0.9533], ["N", "8j", 0.0711, 0.0905, 0.0484], ["N", "8j", 0.1592, 0.3885, 0.7745], ["H", "8j", 0.0331, 0.1589, 0.3471], ["H", "8j", 0.0445, 0.4429, 0.3551], ["H", "8j", 0.1742, 0.303, 0.4356], ["H", "8j", 0.2368, 0.1694, 0.8244]], "relaxed_in": "r²SCAN+rVV10", "starting_structure": "a measured one from the Crystallography Open Database"}, "values": {"refractive_index_at_long_wavelengths": 2.0, "electronic_permittivity": 4.02, "refractive_index_at_589_nm": 2.14, "refractive_index_at_589_nm_by_polarisation": {"along c": 2.02, "along b": 2.07, "perpendicular to the bc plane": 2.32}, "birefringence_at_long_wavelengths": 0.244, "birefringence_at_589_nm": 0.302, "abbe_number": 7.7, "onset_of_direct_absorption_at_1_per_μm_eV": 2.95, "onset_above_band_gap_eV": 0.1, "onset_of_direct_absorption_at_10_per_μm_eV": 3.04, "direct_absorption_at_589_nm_per_μm": 0, "efficiency_of_an_ideal_solar_cell_0.5_μm_thick_by_direct_absorption_percent": 5.0}, "ground_state": {"method": "r²SCAN+rVV10", "program": "dft", "energy_above_hull_meV_per_atom": 211, "magnetic_order": "none"}, "notes_on_the_results": {"notes": ["The shift to HSE06's gap, of 1.16 eV, is probably set by d or f levels. It would then be false for the other transitions, and this spectrum far from the real one.", "Every transition is moved up by 1.16 eV, which makes the least direct gap 2.93 eV, as in HSE06. The band gap in HSE06 is 2.86 eV, and without phonons nothing is absorbed between the two.", "The transition across r²SCAN+rVV10's least direct gap, at a point near k = (0, 0.39, 0), is weak: its Kane energy 2|p|²/m is 0.02 eV, as a mean over polarisations. The first transition at that point whose mean Kane energy is 1 eV or more lies 1.61 eV higher.", "Some polarisation reaches 1 per μm at 2.94 eV, and at 3.12 eV all of them do, a spread of 0.18 eV. The first polarisation lies nearly perpendicular to the bc plane and the last along b, 90° apart.", "Up to 10 eV, the mean ε₂, smoothed by 0.1 eV, has peaks of 3.8 at 3.5 eV, 4.3 at 4.6 eV and 3.7 at 6.9 eV.", "Sunlight (AM1.5G) offers 2.7 mA/cm² above the band gap of 2.86 eV, of which a film 500 nm thick on a mirror, with no reflection at its front, absorbs 2.1 by direct transitions. With only the radiative loss of a perfect absorber with that gap, a film's efficiency would be 5.0%.", "If this gap lies between the filled and the empty d levels of Fe, HSE06 may overstate it, since in pyrite it sets such levels over 1 eV farther apart than GW does (Zhang and Jiang, 2021, Front. Chem. 9, 747972). The onsets would then be too high, and the index too low.", "The remaining notes are on the crystal's structure and ground state.", "Its volume ends 6% smaller than in the measured structure from which it began. The calculation leaves out thermal and zero-point expansion."], "on_the_method": {"known_error": "In our test on pyrite, in which so large a shift was set by d levels, this method put the edge of absorption over 1 eV too high."}}, "run_times": {"this_property": ["HSE06 single point with band energies (62 atoms, 16 k-points, bands at 3 k-points): 51 s on 32 vCPUs (AMD EPYC).", "r²SCAN+rVV10 single point with independent-particle optics (62 atoms, 3×3×3 k-mesh, 305 bands, k·p interpolation between the k-points): 57 s on 16 vCPUs (AMD EPYC).", "r²SCAN+rVV10 single point with independent-particle optics (62 atoms, 3×3×3 k-mesh, 1 k-point for the optics, 93 empty bands): 39 s on 16 vCPUs (AMD EPYC).", "Together these used 53 vCPU-minutes."]}}